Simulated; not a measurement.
{"material": "amorphous Al₅₆Hf₃₃Si₁₁ oxynitride with 50% N", "nominal_atomic_percent": {"Al": 23.57, "Hf": 13.89, "N": 28.96, "O": 28.96, "Si": 4.63}, "how_its_cells_were_made": "The learned potential PET-MAD-S 1.6 cooled 6 melts of about 100 atoms (starting temperature 4000 to 4400 K) at 88 to 97 K/ps, with its pressure corrected to DFT's, to 45% of their starting temperature, and then to 300 K in a few ps. VASP, in r²SCAN+rVV10 without spin, then relaxed each glass's atoms and volume at 0 K. Springs kept the hot anions from pairing. So fast a quench leaves more disorder than a real glass has, and the composition may really crystallise or unmix.", "cells": 6, "density": {"method": "The volume that VASP's r²SCAN+rVV10 gave after the learned potential's quench.", "known_error": "It was 4% from the measured density (root mean square) in 45 oxide glasses and dense films.", "g_per_cm3": 5.69}, "thermal_conductivity": {"method": "Calculated by the harmonic theory of Allen and Feldman, in r²SCAN+rVV10 without spin, by our plane-wave PAW DFT code. That relaxed each cell's atoms again at its volume, to 0.003 eV/Å, and found its force constants by perturbation theory, at 500 eV and Γ. They were interpolated to 4×4×4 wavevectors, with the long-ranged forces of the Born charges. A mode's diffusivity sums its couplings to the others by the heat flux, and we gave that sum's delta function a Gaussian's standard deviation of 1.4 to 1.5 meV, which is four spacings of the lower half of the modes. The modes have Bose–Einstein statistics, and the structure is frozen at every temperature. Anharmonicity, the long free paths of sound waves, any electrons' heat and a film's interfaces are left out.", "known_error": "It usually reads low, and it failed its check on films. For about 55 bulk oxide glasses at room temperature, it gave a median 0.8 of the measured value, and 0.65 to 1.1 for eight in ten. About a quarter of those were measured as diffusivities, which we multiplied by our own heat capacities. For 19 oxide and nitride films the median was 0.8 too, but that range was 0.5 to 1.6, and it predicted the changes between one laboratory's films no better than assuming none. In–Zn and In–Ga–Zn oxides read 0.45 to 0.75, and no oxide of Hf or Zr could be checked. Other temperatures are nearly unchecked, and the cold values can be much lower still, as Si₃N₄'s was at 100 K.", "numerical_tests": "In tests on three to fourteen oxide cells each, other k-points, a higher cutoff or HSE06 moved the value at 300 K by under 2%. Twice the atoms moved Al₂O₃'s by 2%, and SiO₂'s by −1 ± 8%. VASP's force constants, with our own sum, agreed within 3% in two cells.", "at_300_k_w_per_m_k": 0.855, "its_standard_error_over_the_cells": 0.01, "by_cell_at_300_k_w_per_m_k": {"1": 0.873, "2": 0.829, "3": 0.863, "4": 0.808, "5": 0.87, "6": 0.884}, "thermal_diffusivity_at_300_k_mm2_per_s": 0.37, "by_temperature_w_per_m_k": {"100 K": 0.345, "150 K": 0.521, "200 K": 0.664, "250 K": 0.773, "300 K": 0.855, "400 K": 0.963, "500 K": 1.03, "600 K": 1.07}}, "minimum_thermal_conductivity": {"method": "Cahill and Pohl's formula, for comparison, with the speeds of sound from Voigt's averages of VASP's r²SCAN+rVV10 elastic constants. For those a learned potential proposed how the ions follow a strain.", "known_error": "For about 75 oxides and nitrides, the value at 300 K was a median 1.0 times the measured one, and 0.7 to 1.6 for eight in ten. Such cells' Young's moduli average about a fifth under the measured ones, so the speeds are probably a tenth low.", "longitudinal_and_transverse_speeds_km_per_s": [6.05, 3.33], "at_300_k_w_per_m_k": 1.1, "at_high_temperature_w_per_m_k": 1.4}, "thermodynamics": {"method": "Our harmonic sums over the same r²SCAN+rVV10 modes of our DFT code, at constant volume.", "known_error": "They weren't checked against measurements. They leave out anharmonicity, expansion, the glass transition and the configurational entropy.", "heat_capacity_j_per_g_k": {"100 K": 0.139, "150 K": 0.223, "200 K": 0.297, "250 K": 0.358, "300 K": 0.406, "400 K": 0.472, "500 K": 0.512, "600 K": 0.538}, "vibrational_entropy_at_300_k_j_per_k_and_mole_of_atoms": 15.5, "zero_point_energy_mev_per_atom": 85.8}, "vibrations": {"method": "Our sums over the same harmonic r²SCAN+rVV10 modes and Allen–Feldman diffusivities of our DFT code, with the cells pooled. A participation ratio is 1 where all atoms share a mode's energy equally.", "known_error": "They weren't checked against measurements. In four cells of various glasses, VASP's wavenumbers agreed within about 5 cm⁻¹ (root mean square). So small a cell describes the lowest band poorly, and overstates a localised mode's participation ratio.", "columns": ["per cent of the modes", "their mean diffusivity in mm²/s", "per cent of the conductivity at 300 K", "their mean participation ratio at Γ", "per cent of the infrared intensity at Γ, by the Born charges of every cell"], "by_wavenumber_per_cm": {"0 to 100": [5.8, 0.624, 14.5, 0.14, 0.6], "100 to 200": [13.3, 0.362, 18.6, 0.24, 2.7], "200 to 300": [12.9, 0.406, 18.9, 0.41, 5.4], "300 to 400": [13.3, 0.401, 17.3, 0.41, 8.4], "400 to 500": [12.4, 0.345, 12.0, 0.38, 13.1], "500 to 600": [11.4, 0.294, 7.9, 0.34, 18.0], "600 to 700": [9.4, 0.265, 4.8, 0.29, 18.7], "700 to 800": [8.7, 0.256, 3.4, 0.23, 14.9], "800 to 900": [7.5, 0.218, 1.9, 0.17, 10.4], "900 to 1000": [3.8, 0.174, 0.6, 0.08, 5.2], "1000 to 1100": [1.3, 0.081, 0.1, 0.04, 2.2], "1100 to 1200": [0.1, 0.092, 0.0, 0.02, 0.3]}}, "dielectric_response": {"method": "Perturbation theory in r²SCAN+rVV10 by our DFT code, on a shifted 2×2×2 mesh, with the ions' part from the harmonic modes at Γ. One soft mode can dominate that part in a cell, so these are medians over every cell.", "known_error": "These weren't themselves checked against measurements. In 356 oxide cells both constants were a median 2% above those of a method in VASP, whose static constant erred by about 25% against measured oxides. That one was 1.6 to 1.8 times too high for five of nine films with much La or Zr, and only 0.4 to 0.6 of the four highest measured constants, those of Nb₂O₅, SrTa₂O₆, LaLuO₃ and a bismuth borate.", "electronic_dielectric_constant": 4.28, "static_dielectric_constant": 14.1, "mean_born_charges_e": {"Al": 2.8, "Hf": 4.38, "N": -2.65, "O": -2.24, "Si": 3.2}}, "run_times": ["r²SCAN+rVV10 relaxation, perturbation theory with a field and Allen–Feldman sums in our DFT code, 6 runs (97 to 102 atoms): 515 to 552 s each on 16 vCPUs (AMD EPYC)."]}